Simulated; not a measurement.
{"formula": "Ga2Te3", "space_group": "Cc", "property": "surface energy and band edges", "of": {"face": "(1 1 0)", "terminations": ["Ga, with Te at 0.75 Å beneath it as cut", "Te, with GaTe at 0.95 Å beneath it as cut"]}, "method": {"name": "r²SCAN+rVV10 on a slab, with HSE06 for the band edges that are marked so", "program": "dft", "known_error": "We haven't tested such a face's values against measurement."}, "notes": ["The surface stress is rough: in our test on one face of a metal, it went from 0.8 to 1.9 N/m with the mesh and the thickness.", "The cut breaks 5.8 Ga–Te (2.65 to 2.68 Å) bonds per nm², for the two new faces together.", "The slab's two sides differ, so its energy and stress are their means, and any pair of numbers is in the order of the terminations.", "The slab is bare and stoichiometric. A learned potential (PET-OMat) chose its cut and starting positions, from which r²SCAN+rVV10 relaxed it, with its middle held. A reconstruction may have been missed.", "The remaining notes are on the crystal's structure and ground state.", "Without spin–orbit coupling, a narrow gap in r²SCAN+rVV10 of a compound of Sb, Te, Hg or Tl can be too wide as well as too narrow.", "With spin–orbit coupling a gap in r²SCAN+rVV10 is usually too narrow, so it needn't be nearer the real one than the gap without."], "caution": "Some of these results are doubtful; see the notes after them.", "structure": {"cell": {"a": 7.231, "b": 12.634, "c": 7.21, "beta": 108.83}, "sites": [["Ga", "4a", 0, 0.0866, 0], ["Ga", "4a", 0.0283, 0.2497, 0.5032], ["Te", "4a", 0.1275, 0.4176, 0.3581], ["Te", "4a", 0.1384, 0.2637, 0.8915], ["Te", "4a", 0.1697, 0.0772, 0.3873]], "relaxed_in": "r²SCAN+rVV10", "starting_structure": "a calculated one from the Materials Project", "slab": {"atoms": 40, "thickness_A": 24.1, "surface_cell": {"a": 7.21, "b": 7.28, "gamma": 99.2}}}, "values": {"mean_surface_energy_J_per_m2": 0.54, "ionisation_energy_eV": null, "electron_affinity_eV": null, "mean_tensile_surface_stress_averaged_over_directions_N_per_m": -0.1, "outer_atoms_move_out_from_slab_middle_A": [{"Ga": -1.84}, {"Te": -0.13}]}, "ground_state": {"method": "r²SCAN+rVV10", "program": "dft", "energy_above_hull_meV_per_atom": 0, "magnetic_order": "none"}, "notes_on_the_results": {"notes": ["Once relaxed, the slab seems to have an electric field inside, which tilts its levels from one face to the other. So its levels are unreliable, and aren't given as values.", "Relaxing forms new Ga–Te bonds of 2.78 Å in place of severed ones.", "It moves Ga atoms by up to 2.3 Å, so the values are of a face that has rearranged, and may no longer end as it was cut.", "The slab has no gap, because its faces have states of their own or charge passes between them. Moments or a larger reconstruction could open a gap and lower the energy.", "The values leave out spin–orbit coupling, which takes the crystal's gap from 0.94 to 0.78 eV, and can move both band edges.", "Another cut of this face gives 0.52 J/m², as the mean of its two sides."]}, "run_times": {"this_property": ["The learned potential PET-OMat, first guess at the structure, which DFT may not use (10 atoms): 7 s on 4 vCPUs (AMD EPYC).", "The learned potential PET-OMat, screening and relaxations of candidate slabs, 3 runs (at most 128 atoms): from 53 s (1 face) to 4.4 min (14 faces) on 16 vCPUs (AMD EPYC), summing to 8.1 min.", "r²SCAN+rVV10 relaxation in a fixed cell, 11 runs (cell with vacuum): from 29 s (20 atoms, 9 k-points, 5 steps) to 6.0 min (80 atoms, 15 k-points, 6 steps) on 16 vCPUs (AMD EPYC), summing to 21 min.", "r²SCAN+rVV10 single point, 22 runs: from 12 s (20 atoms, 9 k-points, cell with vacuum) to 6.7 min (80 atoms, 32 k-points, cell with vacuum) on 16 vCPUs, summing to 36 min.", "r²SCAN+rVV10 single point, 6 runs: from 14 s (10 atoms, 36 k-points) to 40 s (20 atoms, 9 k-points, cell with vacuum) on 4 vCPUs (AMD EPYC), summing to 2.6 min.", "r²SCAN+rVV10 single point with band energies (30 atoms, 16 k-points, bands at 20 k-points, cell with vacuum): 68 s on 16 vCPUs (AMD EPYC).", "r²SCAN+rVV10 single point with band energies, 2 runs (10 atoms, bands at 1 k-point): 12 s (3×3×3 k-mesh) and 18 s (60 k-points) on 4 vCPUs (AMD EPYC).", "HSE06 single point with band energies (10 atoms, 60 k-points, bands at 5 k-points): 67 s on 16 vCPUs (AMD EPYC).", "HSE06 single point, 3 runs (9 k-points, cell with vacuum): from 5.4 min (20 atoms) to 22 min (30 atoms) on 16 vCPUs (AMD EPYC), summing to 38 min.", "HSE06 single point (60 atoms, 6 k-points, cell with vacuum): 37 min on 32 vCPUs (AMD EPYC).", "Together these used 48 vCPU-hours.", "These runs were for 5 cuts of its faces together."]}}